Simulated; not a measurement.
{"formula": "Sc5Pd4Zn", "space_group": "P4/mmm", "property": "electric field gradients and quadrupole couplings", "method": {"name": "r²SCAN", "program": "dft", "known_error": "In our tests on 74 crystals, 83 quadrupole couplings of various elements lay typically 10% from the measured ones, and within 25% four times in five, though small ones can be far off."}, "caution": "Some of these results are doubtful; see the notes after them.", "structure": {"cell": {"a": 3.319, "c": 16.311}, "sites": [["Sc", "1a", 0, 0, 0], ["Sc", "2g", 0, 0, 0.1992], ["Sc", "2g", 0, 0, 0.3979], ["Pd", "2h", 0.5, 0.5, 0.0997], ["Pd", "2h", 0.5, 0.5, 0.2996], ["Zn", "1d", 0.5, 0.5, 0.5]], "relaxed_in": "r²SCAN", "starting_structure": "a calculated one from the Alexandria database"}, "values": {"sites": null}, "ground_state": {"method": "r²SCAN", "program": "dft", "energy_above_hull_meV_per_atom": 3, "magnetic_order": "none"}, "notes_on_the_results": {"notes": ["The gradients are for atoms at rest. Vzz is the tensor's principal value of largest size, in 10²¹ V/m², and η its asymmetry. C_Q is the size of eQVzz/h, for ⁴⁵Sc, which has spin 7/2 and Q = −220 mb (Stone, IAEA, INDC(NDS)-0833, 2021). A site's number counts its element's sites in the structure's order. None is given as a value, since a gradient at Sc didn't settle.", "At Sc1, Vzz = +0.45 along c and η = 0, so ⁴⁵Sc has C_Q = 2.42 MHz and its highest NQR line at 0.518 MHz. A coarser mesh of k-points changes it by 12%.", "At Sc2, Vzz = +0.44 along c and η = 0, so ⁴⁵Sc has C_Q = 2.33 MHz and its highest NQR line at 0.499 MHz.", "The gradient at Sc3 didn't settle, since its Vzz of about +0.06 changes by 0.05 on a coarser mesh of k-points.", "Vzz at other sites: Pd1 −0.77, Pd2 −1.33, Zn +1.44.", "At another element's site that isn't called unsure, a coarser mesh of k-points may change the gradient by up to a quarter, or by 0.04 × 10²¹ V/m² where it is small."]}, "run_times": {"this_property": ["r²SCAN single point with electric field gradients (10 atoms, 2,352 k-points): 18 s on 16 vCPUs (AMD EPYC).", "r²SCAN single point with electric field gradients (10 atoms, 1,024 k-points): 36 s on 4 vCPUs (AMD EPYC).", "Together these used 7.2 vCPU-minutes."]}}